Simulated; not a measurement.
{"formula": "TlCuZrS3", "space_group": "Cmcm", "property": "quasiparticle band gap", "method": {"name": "G₀W₀ from r²SCAN with the DFT code's correction for the incomplete basis, without phonons or spin–orbit coupling, but for the values that name the coupling", "program": "The DFT code, with the basis correction from", "known_error": "In our tests on 40 compounds of Cu, G₀W₀ from r²SCAN with the basis correction and the self-energy's diagonal alone missed 26 measured band gaps by 0.3 eV on average (by 14% in the median) and by 0.8 at worst, and was too wide in 6 and too narrow in 20. It lay from 0.19 eV below to 0.78 eV above the 14 measured optical gaps, which excitons can lower, and differed from them by 7% in the median. Spin–orbit coupling was included in those tests."}, "notes": ["For the gap with spin–orbit coupling, each band edge is moved as the coupling moves it in r²SCAN.", "Coordinates of k are in the reciprocal axes of the conventional cell."], "caution": "Some of these results are doubtful; see the notes after them.", "structure": {"cell": {"a": 3.732, "b": 14.228, "c": 9.809}, "sites": [["Tl", "4c", 0, 0.2567, 0.25], ["Cu", "4c", 0, 0.5375, 0.25], ["Zr", "4a", 0, 0, 0], ["S", "4c", 0, 0.9394, 0.25], ["S", "8f", 0, 0.3787, 0.5519]], "relaxed_in": "r²SCAN", "starting_structure": "a calculated one from the Materials Project"}, "values": {"band_gap_eV": 1.62, "gap_type": "indirect, but nearly direct", "valence_top_at": "zone-boundary point k = (0, 1, 0)", "conduction_bottom_at": "Γ", "least_direct_gap_eV": 1.64, "least_direct_gap_at": "Γ", "numerical_error_eV": 0.25, "quasiparticle_weight_at_valence_top": 0.72, "quasiparticle_weight_at_conduction_bottom": 0.75, "gap_between_the_same_states_in_r²SCAN_eV": 0.89, "gap_between_the_same_states_with_bare_exchange_eV": 9.9, "band_gap_with_spin_orbit_eV": 1.62, "least_direct_gap_with_spin_orbit_eV": 1.63}, "ground_state": {"method": "r²SCAN", "program": "dft", "energy_above_hull_meV_per_atom": 0, "band_gap_eV": 0.89, "band_gap_with_spin_orbit_eV": 0.88, "magnetic_order": "none"}, "notes_on_the_results": {"notes": ["Other k-points, in another valley or along a flat band, lie so near an edge in energy that whether the gap is direct is too close to tell. Taken at face value, the valence band is about as high at a point near k = (0, 0.4, 0) as at the zone-boundary point k = (0, 1, 0).", "On 60 k-points, with the screening and the empty bands cut off at 100 eV, G₀W₀'s gap is an unconverged 1.25 eV between the final edge states. Extrapolating the mesh, from 24 and 60 points, changes that by +0.01 eV. The DFT code's own correction for the incomplete basis, taken from two further runs on that finer mesh, one without it and one with it and with the program's own choice of bands and screening cutoff, changes it by +0.37 eV. The numerical error is about ±0.25 eV, mostly from the basis. The basis's share of that error isn't measured for this crystal, but is taken as 40% of the correction, and at least 0.25 eV.", "The compact d levels of Cu converge very slowly with the basis in GW, so where they form a band edge, the gap rests on the DFT code's correction for that basis, and may be off by a few tenths of an eV.", "Spin–orbit coupling changes r²SCAN's gap by under 0.02 eV.", "As is usual, this G₀W₀ takes only the self-energy's diagonal, and linearises the quasiparticle equation. The weights Z are from the runs without the basis correction.", "The DFT code gives the quasiparticle levels and their correction for the basis, and our own scripts extrapolate them in k-points and interpolate them onto a denser mesh of k-points."]}, "run_times": {"this_property": ["G₀W₀@r²SCAN quasiparticle energies with their ground state (12 atoms, 24 k-points, 653 bands, 100 eV screening cutoff): 1.7 min on 4 vCPUs (Intel Xeon).", "G₀W₀@r²SCAN quasiparticle energies with their ground state (12 atoms, 60 k-points, 653 bands, 100 eV screening cutoff): 32 s on 16 vCPUs (AMD EPYC).", "r²SCAN single point with band energies (12 atoms, 120 k-points, bands at 19 k-points): 25 s on 4 vCPUs (Intel Xeon).", "G₀W₀@r²SCAN quasiparticle energies without the basis correction, with their ground state (12 atoms, 60 k-points, 653 bands, 100 eV screening cutoff): 2.0 min on 4 vCPUs (Intel Xeon).", "G₀W₀@r²SCAN quasiparticle energies with the basis correction, with their ground state (12 atoms, 60 k-points, 398 bands, 100 eV screening cutoff): 87 s on 4 vCPUs (Intel Xeon).", "r²SCAN+SOC single point with band energies (12 atoms, 81 k-points, with a search for the band edges over many further k-points): 14 s on 16 vCPUs (AMD EPYC).", "Together these used 35 vCPU-minutes."]}}